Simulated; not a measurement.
{"formula": "HfNb3Zn8", "space_group": "P3m1", "property": "electric field gradients and quadrupole couplings", "method": {"name": "r²SCAN", "program": "dft", "known_error": "In our tests on 74 crystals, none a known magnet or with a U, 83 quadrupole couplings lay typically 10% from the measured ones, but small ones can be far off, and in four salts with nearly degenerate d orbitals Fe's Mössbauer splittings were mostly 1.6 to 3 times too large."}, "notes": ["The gradients are for atoms at rest. Vzz is the tensor's principal value of largest size. A coupling is the size of eQVzz/h, for the isotope's tabulated quadrupole moment Q (Stone, IAEA, INDC(NDS)-0833, 2021). A site's number counts its element's sites in the structure's order.", "Spin–orbit coupling is left out, which can move the gradients at and beside Hf. In our tests it moved some heavy elements' by next to nothing, and Bi's in Bi₂Se₃ by over half.", "At Hf, Zn1, Zn2, Zn3 and Zn4, a coarser mesh of k-points may change the gradient by up to a quarter, or by 0.04 × 10²¹ V/m² where it is small.", "The gradients are those of the magnetic state, whose order, uneven filling of the orbitals or slight distortion can give a site a gradient or an asymmetry that the structure's symmetry forbids. Where it makes a site's atoms differ, the largest is given. An NQR line leaves out the hyperfine field of that order, which would split it.", "The remaining notes are on the crystal's structure and ground state.", "r²SCAN can give a metal moments that are too large, or that the real one lacks, and can choose the wrong order."], "structure": {"cell": {"a": 5.069, "c": 8.142}, "sites": [["Hf", "1a", 0, 0, 0], ["Nb", "1a", 0, 0, 0.3664], ["Nb", "1b", "1/3", "2/3", 0.5007], ["Nb", "1b", "1/3", "2/3", 0.859], ["Zn", "1c", "2/3", "1/3", 0.4313], ["Zn", "1c", "2/3", "1/3", 0.9304], ["Zn", "3d", 0.4941, 0.5059, 0.1853], ["Zn", "3d", 0.8386, 0.1614, 0.6784]], "relaxed_in": "r²SCAN", "starting_structure": "a calculated one from the Alexandria database"}, "values": {"sites": {"Hf": {"Vzz_1e21_V_per_m2": -2.11, "asymmetry": 0.0, "isotope": "177Hf", "quadrupole_coupling_size_MHz": 172, "highest_NQR_line_MHz": 36.9}, "Nb1": {"Vzz_1e21_V_per_m2": 2.21, "asymmetry": 0.0, "Vzz_axis": "along c (towards a neighbouring Hf)", "isotope": "93Nb", "quadrupole_coupling_size_MHz": 17.1, "highest_NQR_line_MHz": 2.86}, "Nb2": {"Vzz_1e21_V_per_m2": -1.58, "asymmetry": 0.0, "Vzz_axis": "along c (towards a neighbouring Nb)", "isotope": "93Nb", "quadrupole_coupling_size_MHz": 12.2, "highest_NQR_line_MHz": 2.04}, "Nb3": {"Vzz_1e21_V_per_m2": -3.34, "asymmetry": 0.0, "Vzz_axis": "along c (towards a neighbouring Nb)", "isotope": "93Nb", "quadrupole_coupling_size_MHz": 25.9, "highest_NQR_line_MHz": 4.31}, "Zn1": {"Vzz_1e21_V_per_m2": 3.9, "asymmetry": 0.0, "isotope": "67Zn", "quadrupole_coupling_size_MHz": 11.5, "highest_NQR_line_MHz": 3.45}, "Zn2": {"Vzz_1e21_V_per_m2": 3.83, "asymmetry": 0.0, "isotope": "67Zn", "quadrupole_coupling_size_MHz": 11.3, "highest_NQR_line_MHz": 3.39}, "Zn3": {"Vzz_1e21_V_per_m2": 4.44, "asymmetry": 0.27, "isotope": "67Zn", "quadrupole_coupling_size_MHz": 13.1, "highest_NQR_line_MHz": 3.87}, "Zn4": {"Vzz_1e21_V_per_m2": 4.47, "asymmetry": 0.31, "isotope": "67Zn", "quadrupole_coupling_size_MHz": 13.2, "highest_NQR_line_MHz": 3.88}}}, "ground_state": {"method": "r²SCAN", "program": "dft", "energy_above_hull_meV_per_atom": 15, "magnetic_order": "antiferromagnetic"}, "notes_on_the_results": {"notes": ["By Löwdin's projections, Nb1's d orbitals hold 4.84 electrons, and dxy + dx²−y² − (dxz + dyz)/2 − dz² is +0.04, with z along the axis of Vzz; Nb2's d orbitals hold 4.82 electrons, and dxy + dx²−y² − (dxz + dyz)/2 − dz² is −0.05, with z along the axis of Vzz; Nb3's d orbitals hold 4.80 electrons, and dxy + dx²−y² − (dxz + dyz)/2 − dz² is −0.06, with z along the axis of Vzz. These counts move charge from anions to cations, so they compare only between sites with like neighbours, and to about 0.03 electron. A positive imbalance makes Vzz more positive, but uneven p orbitals, which aren't counted, often outweigh it."]}, "run_times": {"this_property": ["r²SCAN single point with electric field gradients, 2 runs (24 atoms, spin-polarised): 3.4 min (300 k-points) and 6.2 min (676 k-points) on 16 vCPUs (AMD EPYC).", "r²SCAN single point (24 atoms, 300 k-points, spin-polarised): 3.6 min on 16 vCPUs (AMD EPYC).", "Together these used 3.5 vCPU-hours."]}}